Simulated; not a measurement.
{"formula": "Ba3Au2", "space_group": "P-3m1", "property": "orbital make-up of the electronic states", "method": {"name": "r²SCAN, with Löwdin's projections of the states", "program": "our DFT code", "known_error": "In our tests on 61 crystals, our DFT code and VASP agreed within 0.05 eV on a centre and 1 point on a share nine times in ten, but another choice of orbitals often changes a share by 10 to 60% of itself, and typically moves a centre by 0.1 eV, or by 0.3 for an early metal's d and 0.7 for a metal's p."}, "notes": ["Our DFT code projects the states on free atoms' orbitals, made orthogonal by Löwdin's method, and our own script averages over energy, so counts and shares are approximate.", "A shell's centre is the mean energy of the middle 80% of its filled states, over all its element's atoms, and its marks are the means around their 10% and 90% points. Its count includes its share of the bonds, so a formally empty shell has one too.", "Energies are from the Fermi level, and states are counted down to −12 eV, or −17 for Ba 5p. A shell may have gaps between its marks, so its centre is a mean and needn't be a level. Weight in a distant band can pull a mark far out, and the centre too.", "Densities of states are of both spins, and are converged to about 5%, except beside narrow peaks and in dips. Those at the Fermi level are averaged over about 0.1 eV, so beside a steep edge they take in its tail.", "The rest of the states lies in shells that aren't named, such as most elements' outer s, or in no orbital, as between the atoms. Most metals' empty p shells aren't projected on, so their neighbours' counts and shares take in part of that weight.", "The empty d shell of Ba is projected on for the shares, and not for the counts.", "The d shell of Ba is wide enough to take in part of the neighbours' states, so its weight at the Fermi level can be too high.", "These states are calculated without spin–orbit coupling, which would split Au 5d and Ba 5p."], "caution": "The crystal's structure or ground state is in some doubt; see the notes after the results.", "structure": {"cell": {"a": 5.618, "c": 6.914}, "sites": [["Ba", "1a", 0, 0, 0], ["Ba", "2d", "1/3", "2/3", 0.3244], ["Au", "2d", "1/3", "2/3", 0.8171]], "relaxed_in": "r²SCAN", "starting_structure": "a calculated one from the Alexandria database"}, "values": {"filled_shells": {"Ba 5p": {"electrons_per_atom": 6.0, "centre_eV": -14.53, "lower_mark_eV": -14.9, "upper_mark_eV": -14.2}, "Au 5d": {"electrons_per_atom": 9.8, "centre_eV": -4.68, "lower_mark_eV": -4.9, "upper_mark_eV": -4.4}}, "states_at_the_fermi_level_per_eV_per_atom": 0.64, "mean_states_per_eV_per_atom_in_ranges_from_the_fermi_level": {"−1.5 to 0 eV": 0.53, "−0.3 to 0 eV": 0.61, "0 to 0.3 eV": 0.8, "0 to 1.5 eV": 1.12}, "shares_at_the_fermi_level_percent": {"Ba 5d": 70, "Au 5d": 2, "the rest": 28}, "states_at_the_fermi_level_per_eV_per_atom_of_its_element": {"Ba 5d": 0.74, "Au 5d": 0.03}}, "ground_state": {"method": "r²SCAN", "program": "our DFT code", "energy_above_hull_meV_per_atom": 13, "magnetic_order": "none"}, "notes_on_the_results": {"notes": ["Within 1.5 eV of the Fermi level the density of states, per eV and atom and averaged over about 0.1 eV, is highest (1.74) at +1.10 eV. Unaveraged, it is under 0.002, as in a gap or a very light band, from about −3.58 to −1.38 eV.", "The remaining notes are on the crystal's structure and ground state.", "The crystal lies 13 meV per atom above another structure of this formula, one from the Materials Project in space group R-3."]}, "run_times": {"this_property": ["Our DFT code, r²SCAN single point with density of states, 2 runs (5 atoms, 245 k-points, 1,960-point k-mesh for the density of states): 48 to 86 s each on 4 vCPUs (Intel Xeon).", "Of these, the runs added for the analysis of the shells (methods run: r²SCAN) used 3.2 vCPU-minutes.", "Of these, the runs added for the analysis of the Fermi level (methods run: r²SCAN) used 5.7 vCPU-minutes.", "A calculation may also rest on runs that weren't added for it."]}}